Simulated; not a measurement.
{"formula": "Ag14AuGa", "space_group": "Amm2", "property": "Bader charges", "method": {"name": "r²SCAN, with Bader's analysis of the density", "program": "our DFT code", "known_error": "In our tests on over 100 crystals, our DFT code's and VASP's mean charges of an element differed by 0.01 e in the median, and by about 0.3 e at most, in perchlorates, where our DFT code's match a calculation with all the electrons."}, "notes": ["Sites are numbered by element in the order of the structure's list, and are given only where an element's atoms differ by 0.05 e or more.", "A Bader charge is not an oxidation state: in a salt it's usually smaller, and in an alloy it also counts how the atoms share the space.", "Our own script averages the atoms' charges, and gives any maximum of the density on a bond between two like atoms of a non-metal or metalloid to those atoms.", "Electrons between the atoms, as in an electride, count as an atom's unless the density has a maximum there.", "The values leave out spin–orbit coupling."], "structure": {"cell": {"a": 9.485, "b": 5.759, "c": 10.081}, "sites": [["Ag", "2a", 0, 0, 0.0007], ["Ag", "2a", 0, 0, 0.5], ["Ag", "4c", 0.2477, 0, 0.6657], ["Ag", "4c", 0.2509, 0, 0.1666], ["Ag", "4d", 0, 0.2492, 0.251], ["Ag", "4e", 0.5, 0.2499, 0.5809], ["Ag", "8f", 0.2513, 0.2488, 0.4158], ["Au", "2b", 0.5, 0, 0.8304], ["Ga", "2b", 0.5, 0, 0.3294]], "relaxed_in": "r²SCAN", "starting_structure": "a calculated one from the Alexandria database"}, "values": {"mean_charges_e": {"Ag": 0.01, "Au": -0.44, "Ga": 0.35}, "charges_of_unlike_sites_e": {"Ag1": -0.01, "Ag2": 0.0, "Ag3": 0.03, "Ag4": -0.02, "Ag5": 0.0, "Ag6": 0.02, "Ag7": 0.01}, "mean_basin_volumes_Å3": {"Ag": 17.1, "Au": 20.2, "Ga": 15.3}}, "ground_state": {"method": "r²SCAN", "program": "our DFT code", "energy_above_hull_meV_per_atom": 16, "magnetic_order": "none"}, "run_times": {"this_property": ["Our DFT code, r²SCAN single point with Bader charges (16 atoms, 864 k-points): 60 s on 16 vCPUs (AMD EPYC)."]}}